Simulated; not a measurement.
{"formula": "TlCa2PuBr8", "space_group": "P2/m", "property": "relaxed structure and formation energy", "method": {"name": "r²SCAN+rVV10", "program": "dft", "known_error": "On compounds of Pa to Cm in our tests, with or without rVV10, it missed over 50 measured formation enthalpies by 0.07 to 0.08 eV per atom and 147 volumes by 2.2% on average."}, "notes": ["A learned potential took the relaxation's first steps, and DFT finished it. No distortion of lower symmetry was looked for, except any that an order of spins or orbitals brings, so the crystal may be unstable against one.", "The values with spin–orbit coupling rest on a further run, with no atom moved and the spins started along c. All the others leave it out. With Pa to Cm we haven't tested the coupling's effect on the formation energy against measurement, and it can differ much between functionals and between programs.", "The hull is built from a list of measured and predicted phases of these elements, in the same method. Most of those were relaxed by a learned potential and then loosely by DFT, which in a few left the potential's cell as it was.", "In our tests the cohesive energies of Th to Cm missed by up to 1 eV per atom.", "Without spin–orbit coupling, which lowers free atoms of Tl, Pb, Bi and Po, the cohesive energy is too high.", "The density takes Pu's mass number as 244.", "A label such as Br1 counts that element's sites, in the structure's order.", "Our list of phases has no other structure of this formula, so none was compared.", "A partly filled 5f shell has several states in r²SCAN, and a calculation can end in one that is up to 0.1 eV per atom above the lowest, with another gap and another ranking of the magnetic orders.", "The moments on plutonium are the spins alone, without the orbital moment, which opposes the spin and is usually as large or larger. The real moments on plutonium, and their order, may be quite different, or they may vanish. With five 5f electrons plutonium's real moment is about 1 μB at most, and with six it is zero, so a larger spin here doesn't mean a larger real moment.", "Plutonium has no stable isotope, so this crystal is radioactive.", "With spin–orbit coupling a gap in r²SCAN+rVV10 is usually too narrow, so it needn't be nearer the real one than the gap without.", "r²SCAN+rVV10 can choose the wrong magnetic order, or give one to a crystal that really has none."], "caution": "Some of these results are doubtful; see the notes after them.", "structure": {"cell": {"a": 6.699, "b": 8.881, "c": 6.988, "beta": 90.41}, "sites": [["Tl", "1a", 0, 0, 0], ["Ca", "2l", 0.5, 0.2457, 0.5], ["Pu", "1b", 0, 0.5, 0], ["Br", "2m", 0.2614, 0, 0.6243], ["Br", "2n", 0.2551, 0.5, 0.6563], ["Br", "4o", 0.2616, 0.2785, 0.1559]], "relaxed_in": "r²SCAN+rVV10", "before_relaxation": {"source": "a calculated one from the Alexandria database", "space_group": "P2/m", "cell": {"a": 6.858, "b": 9.048, "c": 7.1, "beta": 90.23}, "sites": [["Tl", "1a", 0, 0, 0], ["Ca", "2l", 0.5, 0.2459, 0.5], ["Pu", "1b", 0, 0.5, 0], ["Br", "2m", 0.2732, 0, 0.6317], ["Br", "2n", 0.2655, 0.5, 0.6692], ["Br", "4o", 0.2481, 0.2813, 0.1666]]}}, "values": {"formation_energy_eV_per_atom": -1.901, "energy_above_hull_meV_per_atom": 67, "cohesive_energy_eV_per_atom": 3.76, "band_gap_eV": 0.94, "gap_is_direct": false, "least_direct_gap_eV": 0.96, "density_g_per_cm3": 4.66, "volume_Å3_per_atom": 34.64, "magnetic_order": "ferromagnetic", "kind_of_order_is_decided_in_this_method": false, "net_moment_μB_per_formula_unit": 5.0, "formation_energy_with_spin_orbit_eV_per_atom": -1.875, "band_gap_with_spin_orbit_eV": 0.81, "dimensions_of_bonding": 3, "is_polar": false, "nearest_neighbours_Å": {"Ca–Br": 2.84, "Pu–Br": 2.85, "Tl–Br": 3.17}, "neighbours": {"Tl": "6 Br (2 at 3.17 and 4 at 3.22 Å) [TlBr₆ octahedron, angles 79 to 101°]", "Ca": "6 Br (2 at 2.84, 2 at 2.89 and 2 at 3.00 Å) [CaBr₆ octahedron, angles 80 to 99°]", "Pu": "6 Br (4 at 2.85 and 2 at 2.96 Å) [PuBr₆ octahedron]", "Br1": "2 Ca at 2.84 Å (100° apart) and 1 Tl at 3.17 Å", "Br2": "1 Pu at 2.96 Å and 2 Ca at 3.00 Å", "Br3": "1 Pu at 2.85 Å, 1 Ca at 2.89 Å and 1 Tl at 3.22 Å"}, "lowest_mixture_of_other_formulas": [{"formula": "CaBr2", "space_group": "R-3m", "share_of_atoms": 0.5, "formation_energy_eV_per_atom": -2.298, "structure_is_from": "Alexandria"}, {"formula": "Tl2PuBr5", "space_group": "Pnma", "share_of_atoms": 0.333, "formation_energy_eV_per_atom": -1.49, "structure_is_from": "Alexandria"}, {"formula": "PuBr3", "space_group": "C2/m", "share_of_atoms": 0.167, "formation_energy_eV_per_atom": -1.936, "structure_is_from": "the Materials Project"}], "energy_above_that_mixture_meV_per_atom": 67}, "notes_on_the_results": {"notes": ["The lowest orders that were compared lie within 1 meV per magnetic atom of each other, so in this method the crystal would order only below about 10 K, if at all, unless other pairs of spins couple more strongly.", "Through its 6 Br, Tl shares edges with 2 Pu, and corners with 8 Ca. Through its 6 Br, Ca shares edges with 2 Ca, and corners with 4 Tl and 4 Pu. Through its 6 Br, Pu shares edges with 2 Tl, and corners with 8 Ca.", "The formation energy is relative to hcp Tl, fcc Ca, distorted δ-Pu (not its usual form, antiferromagnetic in r²SCAN+rVV10, unlike the real metal) and solid Br₂.", "The CaBr₂ in the mixture lies 7 meV per atom below a measured form, which is in space group Pnnm (COD 4031227).", "The magnetic order is undecided, since the lowest states are too close to rank with confidence.", "The band gap is indirect, from the zone-boundary point k = (0, 0.5, 0) to the zone-boundary point k = (0.5, 0, 0). Both edges of the gap belong to the majority spin. The least direct gap within one spin lies at a point near k = (0.31, 0.05, 0.1). r²SCAN puts the filled 5f levels of plutonium too high and the empty ones too low, so the real gap may be much wider than r²SCAN's, as it was by 1.5 to 2 eV in our tests of three dioxides. Here k is in the reciprocal axes of the conventional cell.", "Spin–orbit coupling changes the gap by at most a third, and on average narrows the direct gaps by under a third of the least one, so the bands are taken not to be inverted by it."]}, "run_times": {"relaxation_and_ground_state": ["The learned potential PET-OMat, first guess at the structure, which DFT may not use (12 atoms): 9 s on 4 vCPUs (AMD EPYC).", "r²SCAN+rVV10 single point, 2 runs (12 atoms, spin-polarised): 2.2 min (32 k-points, light settings) and 3.0 min (24 k-points) on 4 vCPUs (Intel Xeon).", "r²SCAN+rVV10 single point, 11 runs (spin-polarised): from 22 s (12 atoms, 36 k-points, light settings) to 2.5 min (24 atoms, 16 k-points, light settings) on 16 vCPUs, summing to 15 min.", "r²SCAN+rVV10 relaxation, 4 runs (spin-polarised): from 2.4 min (12 atoms, 108 k-points, 2 steps) to 7.5 min (12 atoms, 48 k-points, 9 steps) on 16 vCPUs (Intel Xeon), summing to 17 min.", "r²SCAN+rVV10 single point with band energies, 3 runs (12 atoms, spin-polarised): from 54 s (36 k-points, bands at 14 k-points) to 2.2 min (108 k-points, bands at 89 k-points) on 16 vCPUs (Intel Xeon), summing to 5.0 min.", "r²SCAN+rVV10+SOC single point with band energies, 2 runs (12 atoms, 36 k-points): 3.6 min (bands at 14 k-points) and 12 min (with a search for the band edges over many further k-points) on 16 vCPUs (Intel Xeon).", "Together these used 14 vCPU-hours."]}}